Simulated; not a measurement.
{"formula": "YMnO3", "space_group": "Pnma", "property": "electric field gradients and quadrupole couplings", "method": {"name": "r²SCAN+U (U = 1.7 eV on Mn)", "program": "dft", "known_error": "In our tests on 74 crystals, none a known magnet or with a U, 83 quadrupole couplings lay typically 10% from the measured ones, but small ones can be far off, and in four salts with nearly degenerate d orbitals Fe's Mössbauer splittings were mostly 1.6 to 3 times too large."}, "notes": ["The gradients are for atoms at rest. Vzz is the tensor's principal value of largest size. A coupling is the size of eQVzz/h, for the isotope's tabulated quadrupole moment Q (Stone, IAEA, INDC(NDS)-0833, 2021). A site's number counts its element's sites in the structure's order.", "The gradients are those of the magnetic state, whose order, uneven filling of the orbitals or slight distortion can give a site a gradient or an asymmetry that the structure's symmetry forbids. Where it makes a site's atoms differ, the largest is given. An NQR line leaves out the hyperfine field of that order, which would split it.", "The remaining notes are on the crystal's structure and ground state.", "A real form can lie above another if it is made at high pressure or temperature. DFT can also misrank two forms, as r²SCAN puts rutile above anatase, and hcp Co above bcc.", "In our tests on oxides, the gap in r²SCAN with a U missed measured ones by 0.5 eV on average, and was about as often too wide as too narrow.", "r²SCAN+U can choose the wrong magnetic order, or give one to a crystal that really has none."], "caution": "The crystal's structure or ground state is in some doubt; see the notes after the results.", "structure": {"cell": {"a": 5.834, "b": 7.388, "c": 5.278}, "sites": [["Y", "4c", 0.0831, 0.25, 0.4821], ["Mn", "4a", 0, 0, 0], ["O", "4c", 0.4603, 0.25, 0.6146], ["O", "8d", 0.1731, 0.5545, 0.7018]], "relaxed_in": "r²SCAN+U (U = 1.7 eV on Mn)", "starting_structure": "a calculated one from the Materials Project"}, "values": {"sites": {"Y": {"Vzz_1e21_V_per_m2": -6.65, "asymmetry": 0.02}, "Mn": {"Vzz_1e21_V_per_m2": -0.98, "asymmetry": 0.52, "Vzz_axis": "at 54° to its shortest bond (to O)", "isotope": "55Mn", "quadrupole_coupling_size_MHz": 7.79, "highest_NQR_line_MHz": 2.23}, "O1": {"Vzz_1e21_V_per_m2": 5.54, "asymmetry": 0.37, "isotope": "17O", "quadrupole_coupling_size_MHz": 3.43, "highest_NQR_line_MHz": 1.0}, "O2": {"Vzz_1e21_V_per_m2": 5.51, "asymmetry": 0.41, "isotope": "17O", "quadrupole_coupling_size_MHz": 3.41, "highest_NQR_line_MHz": 0.991}}}, "ground_state": {"method": "r²SCAN+U", "program": "dft", "energy_above_hull_meV_per_atom": 7, "magnetic_order": "ferromagnetic"}, "notes_on_the_results": {"notes": ["By Löwdin's projections, Mn's d orbitals hold 5.06 electrons, and dxy + dx²−y² − (dxz + dyz)/2 − dz² is −0.08, with z along the axis of Vzz. These counts move charge from anions to cations, so they compare only between sites with like neighbours, and to about 0.03 electron. A positive imbalance makes Vzz more positive, but uneven p orbitals, which aren't counted, often outweigh it.", "The remaining notes are on the crystal's structure and ground state.", "The crystal lies 7 meV per atom above another structure of this formula, a measured one (COD 2011820) in space group P6_3cm.", "The electrons with a U may settle in several states, and this is the lowest that a search found in this cell."]}, "run_times": {"this_property": ["r²SCAN+U single point with electric field gradients (20 atoms, 192 k-points, spin-polarised): 24 s on 16 vCPUs (AMD EPYC).", "r²SCAN+U single point (20 atoms, 192 k-points, spin-polarised): 39 s on 16 vCPUs (AMD EPYC).", "Together these used 17 vCPU-minutes."]}}